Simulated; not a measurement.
{"material": "amorphous SiO₂/largely crystalline HfO₂ with an oxide layer of 75% Sr and 25% Sc", "family": "dipole layers between amorphous silica and largely crystalline hafnia", "design": {"dopant": "Sc", "codopant": "Sr", "share": 75}, "added_cations_1e14_per_cm2": {"Sc": 1.81, "Sr": 5.44}, "method": "Learned potentials made this structure. NEP89 quenched the two films, and PET-MAD relaxed them, and then, with every mass set to 25 u, melted the middle of the stack at 5000 K, held it at 3200 K for 4.5 ps, cooled it to 1400 K in 9 ps and then to 100 K, and relaxed it. r²SCAN at 500 eV (PAW, Γ point, dipole correction) then relaxed it for up to 12 steps, towards 0.12 eV/Å. Atoms tagged 0 stayed where the potentials put them, and those tagged 2 moved as one body. The undoped stacks' and crystalline oxides' values were calculated beforehand in the DFT code, with the same PAW files. A threshold shift is the vacuum step of a blank, which is the same stack with a layer of HfO₂, less this stack's.", "check_against_measurements": "This method missed its check: for six elements, differences between mean shifts were 0.32 V off, where 0.25 was allowed and predicting no change gives 0.44. That supports a large change's direction, and not its size. The other quantities are unchecked. Measured with Sc alone, in other stacks: −0.05 V for a whole film of its oxide, with fixed charge taken out (Adachi et al., ECS Transactions 11(4), 157, 2007). Measured with Sr alone, in other stacks: the most negative of five caps of unknown dose (Kirsch et al., Applied Physics Letters, 2008), whose shifts were 0.25 to 0.6 V in size (Sivasubramani et al., VLSI Symposium 2007).", "limits": "There is no silicon channel, gate metal or fixed charge, and the layer was put at the interface by hand. The potentials have no explicit long-range electrostatics. PET-MAD's energies favour large dipoles more than r²SCAN's do, so it probably exaggerates differences between layers. The slab's free faces can set its gap. The melt's height is fixed by an assumed volume for each oxide, which the added thickness mostly repeats.", "note": "This is one small glass. Its step scatters from glass to glass by 0.6 to 1.2 V, depending on the layer, so only the mean of many is a prediction. A state's shares are as the DFT code divides it among the atoms, and another division would give other shares.", "zero_of_the_shifts": "The blank only adds HfO₂ to HfO₂, which should shift nothing, yet its vacuum step lies 0.26 ± 0.05 V from that of the stack with no layer, for an unknown cause. So the zero of these shifts is unsure by about that much, and those from the blank were mostly more negative than the measured ones.", "threshold_shift_of_all_cells_V": {"mean": -0.955, "standard_error": 0.077, "cells": 127, "mean_from_the_stack_with_no_layer": -0.691}, "r2SCAN": {"vacuum_step_hafnia_less_silica_eV": -0.184, "slab_gap_eV": 4.191, "highest_filled_state_shares": {"Si": 0.0, "O": 0.95, "Hf": 0.04, "Sr": 0.0, "Sc": 0.0}, "lowest_empty_state_shares": {"Si": 0.14, "O": 0.69, "Hf": 0.03, "Sr": 0.12, "Sc": 0.01}, "threshold_shift_V": -1.748, "largest_force_left_eV_per_angstrom": 0.105, "dopants": {"Sc": {"effective_coordination_number": 5.43, "oxygen_bond_angstrom": 2.093, "share_of_its_oxygens_on_Si": 0.33, "share_of_its_oxygens_on_Hf": 0.67}, "Sr": {"effective_coordination_number": 4.87, "oxygen_bond_angstrom": 2.502, "share_of_its_oxygens_on_Si": 0.57, "share_of_its_oxygens_on_Hf": 0.48}}, "Si_O_Si_bridges": 43, "oxygens_on_one_Si": 10, "O_O_bonds": 0}, "structure_from_the_learned_potentials": {"cell_angstrom": [10.5, 10.5, 29.0], "elements": "Si O O O O Si Si O O O Si O Si O O Si Si O Si Si O O O O O O O Si O O Si O O O O O O O Si O Si Si O O Si O Si O O O O Si O O O O Si O O O Si O O Si O O Si O O Si Si Si O Hf Hf O O O O O O O O Hf O Hf O O O O O Hf O Hf O Hf O O O O O Hf Hf O O Hf Hf O O O O O Hf Hf O O O O Hf Hf O O O O Hf Hf O O O O Hf Hf O O Hf Hf O Hf Hf O O O Hf O O O Sr Sr O Sr Sc O O O Sc Sr O O O Sr Sr", "tags": "00000101101101110010101010110010110000110110010101101101111000011010010022122212111111222121212112212111221211122211112212211211122222211221221111111111111111111", "positions_angstrom": [[2.89, 8.423, 5.804], [7.888, 6.806, 6.152], [8.286, 2.009, 7.13], [9.665, 8.575, 5.656], [4.387, 8.602, 5.228], [9.248, 3.669, 11.956], [6.776, 9.222, 8.685], [4.198, 3.359, 9.845], [0.05, 4.549, 12.571], [8.072, 8.752, 7.822], [0.38, 10.059, 12.433], [0.271, 5.712, 10.253], [1.938, 3.24, 6.871], [6.996, 10.486, 9.669], [7.517, 0.705, 12.247], [9.187, 5.723, 9.917], [1.843, 8.073, 8.345], [3.144, 2.26, 6.391], [7.964, 9.844, 13.048], [1.388, 6.0, 6.346], [6.278, 2.201, 10.562], [4.971, 0.527, 5.639], [0.781, 8.519, 12.231], [1.742, 9.541, 5.447], [7.163, 9.585, 14.39], [8.966, 5.626, 8.34], [8.533, 7.049, 10.493], [4.093, 3.175, 14.908], [0.643, 9.047, 7.804], [0.4, 2.81, 6.567], [0.294, 1.401, 10.183], [2.182, 4.626, 6.108], [3.381, 8.676, 12.377], [8.223, 3.381, 13.12], [7.006, 9.18, 5.394], [5.868, 2.868, 6.083], [1.496, 6.551, 7.877], [10.315, 5.756, 6.048], [2.177, 7.97, 11.606], [6.304, 8.036, 9.707], [8.16, 8.385, 6.227], [6.406, 0.631, 11.062], [5.018, 0.14, 11.645], [10.125, 0.452, 6.176], [8.85, 5.644, 6.717], [1.927, 1.684, 10.218], [0.329, 9.528, 6.266], [2.136, 8.114, 9.947], [4.987, 1.571, 8.142], [10.013, 2.495, 11.093], [2.084, 6.389, 12.089], [9.874, 1.693, 7.148], [0.03, 0.002, 10.903], [7.486, 8.676, 12.046], [2.157, 7.042, 5.368], [6.207, 6.455, 11.915], [7.064, 7.47, 11.038], [2.178, 4.088, 11.095], [9.543, 10.087, 13.359], [5.635, 9.435, 7.559], [4.702, 1.822, 6.55], [6.578, 3.609, 8.445], [3.113, 8.473, 7.421], [1.128, 5.217, 11.532], [1.492, 0.504, 13.132], [1.97, 3.516, 8.456], [2.583, 3.134, 9.885], [10.328, 1.296, 8.633], [8.047, 4.34, 6.253], [5.519, 2.658, 9.212], [7.188, 3.207, 6.975], [5.518, 9.542, 5.945], [3.457, 2.101, 21.944], [10.456, 0.63, 23.337], [1.574, 7.462, 18.386], [6.952, 2.1, 21.948], [5.201, 4.588, 23.714], [5.207, 7.029, 23.764], [5.283, 8.761, 20.056], [5.208, 9.837, 23.71], [7.012, 8.707, 18.101], [4.358, 2.089, 13.704], [8.656, 8.762, 20.152], [5.253, 7.462, 18.113], [10.396, 6.209, 18.046], [10.473, 4.741, 19.608], [10.453, 4.628, 21.757], [10.451, 7.352, 21.951], [10.461, 9.879, 21.752], [8.678, 2.348, 16.167], [1.709, 9.834, 23.708], [5.162, 2.268, 18.381], [3.454, 4.629, 21.758], [3.404, 4.929, 19.636], [10.454, 2.103, 21.95], [6.967, 4.913, 19.666], [3.271, 6.292, 18.024], [3.454, 7.349, 21.954], [8.702, 4.588, 23.712], [10.331, 8.762, 18.181], [6.959, 7.348, 21.945], [1.845, 2.195, 18.215], [8.722, 7.441, 18.576], [0.02, 3.209, 18.094], [1.708, 1.776, 23.76], [3.457, 0.63, 23.335], [2.768, 9.94, 16.49], [8.7, 7.032, 23.772], [7.184, 6.196, 17.967], [8.891, 0.706, 19.315], [8.681, 3.487, 20.008], [3.46, 9.874, 21.753], [6.955, 5.882, 23.341], [8.703, 3.218, 22.239], [5.214, 3.519, 20.083], [1.862, 8.146, 16.406], [5.217, 6.023, 19.619], [6.808, 1.038, 17.897], [6.953, 0.632, 23.339], [8.704, 8.468, 22.236], [5.256, 0.832, 19.864], [1.702, 4.584, 23.712], [8.708, 9.841, 23.704], [8.734, 6.02, 19.997], [8.543, 2.332, 18.121], [1.704, 8.465, 22.236], [3.917, 10.003, 14.893], [1.703, 8.691, 20.048], [5.21, 6.98, 16.158], [5.202, 1.781, 23.767], [5.203, 3.22, 22.239], [5.207, 8.466, 22.237], [1.698, 7.027, 23.766], [6.955, 9.878, 21.756], [10.45, 5.88, 23.342], [6.904, 10.118, 19.55], [1.691, 3.454, 20.08], [1.705, 3.218, 22.237], [3.451, 5.88, 23.344], [3.67, 8.894, 18.04], [8.702, 1.781, 23.766], [6.956, 4.626, 21.757], [10.482, 10.03, 19.703], [1.347, 0.906, 16.63], [2.542, 3.447, 15.308], [5.097, 2.775, 16.185], [6.67, 4.85, 16.008], [5.369, 8.037, 13.857], [1.568, 0.747, 19.536], [6.71, 1.141, 15.386], [3.621, 10.117, 19.688], [6.886, 3.594, 18.103], [4.773, 4.608, 14.394], [3.421, 3.516, 18.188], [3.559, 0.267, 13.051], [2.972, 5.971, 15.637], [1.631, 5.966, 19.887], [8.49, 4.511, 10.758], [3.604, 0.942, 17.882], [5.912, 4.094, 12.243], [0.312, 2.251, 14.881]]}, "structure_after_r2SCAN": {"cell_angstrom": [10.5, 10.5, 29.0], "elements": "Si O O O O Si Si O O O Si O Si O O Si Si O Si Si O O O O O O O Si O O Si O O O O O O O Si O Si Si O O Si O Si O O O O Si O O O O Si O O O Si O O Si O O Si O O Si Si Si O Hf Hf O O O O O O O O Hf O Hf O O O O O Hf O Hf O Hf O O O O O Hf Hf O O Hf Hf O O O O O Hf Hf O O O O Hf Hf O O O O Hf Hf O O O O Hf Hf O O Hf Hf O Hf Hf O O O Hf O O O Sr Sr O Sr Sc O O O Sc Sr O O O Sr Sr", "tags": "00000101101101110010101010110010110000110110010101101101111000011010010022122212111111222121212112212111221211122211112212211211122222211221221111111111111111111", "positions_angstrom": [[2.89, 8.423, 5.804], [7.888, 6.806, 6.152], [8.286, 2.009, 7.13], [9.665, 8.575, 5.656], [4.387, 8.602, 5.228], [9.212, 3.655, 11.882], [6.776, 9.222, 8.685], [4.204, 3.35, 9.833], [0.009, 4.535, 12.522], [8.072, 8.752, 7.822], [0.381, 10.018, 12.383], [0.324, 5.682, 10.217], [1.938, 3.24, 6.871], [7.072, 10.494, 9.629], [7.527, 0.723, 12.248], [9.241, 5.718, 9.894], [1.843, 8.073, 8.345], [3.144, 2.26, 6.391], [8.006, 9.842, 13.015], [1.388, 6.0, 6.346], [6.296, 2.181, 10.535], [4.971, 0.527, 5.639], [0.736, 8.459, 12.22], [1.742, 9.541, 5.447], [7.197, 9.535, 14.328], [8.966, 5.626, 8.34], [8.617, 7.048, 10.482], [3.988, 3.276, 14.54], [0.643, 9.047, 7.804], [0.4, 2.81, 6.567], [0.302, 1.363, 10.177], [2.182, 4.626, 6.108], [3.337, 8.693, 12.278], [8.136, 3.415, 13.001], [7.006, 9.18, 5.394], [5.868, 2.868, 6.083], [1.496, 6.551, 7.877], [10.315, 5.756, 6.048], [2.134, 7.937, 11.584], [6.339, 8.02, 9.684], [8.16, 8.385, 6.227], [6.466, 0.617, 11.021], [5.089, 0.042, 11.528], [10.125, 0.452, 6.176], [8.85, 5.644, 6.717], [1.942, 1.652, 10.201], [0.329, 9.528, 6.266], [2.104, 8.089, 9.937], [4.987, 1.571, 8.142], [10.023, 2.445, 11.107], [2.077, 6.359, 12.098], [9.874, 1.693, 7.148], [0.032, -0.059, 10.844], [7.583, 8.737, 11.93], [2.157, 7.042, 5.368], [6.297, 6.487, 11.882], [7.149, 7.488, 10.999], [2.182, 4.05, 11.1], [9.571, 10.116, 13.325], [5.635, 9.435, 7.559], [4.702, 1.822, 6.55], [6.578, 3.609, 8.445], [3.113, 8.473, 7.421], [1.132, 5.183, 11.521], [1.501, 0.484, 13.01], [1.97, 3.516, 8.456], [2.587, 3.112, 9.88], [10.328, 1.296, 8.633], [8.047, 4.34, 6.253], [5.526, 2.648, 9.204], [7.188, 3.207, 6.975], [5.518, 9.542, 5.945], [3.388, 2.223, 21.496], [10.387, 0.753, 22.889], [1.473, 7.57, 17.948], [6.883, 2.222, 21.5], [5.133, 4.71, 23.266], [5.138, 7.151, 23.317], [5.212, 8.872, 19.62], [5.139, 9.96, 23.262], [6.933, 8.826, 17.667], [4.269, 2.223, 13.301], [8.59, 8.874, 19.7], [5.178, 7.572, 17.712], [10.323, 6.307, 17.58], [10.394, 4.863, 19.156], [10.384, 4.75, 21.309], [10.382, 7.474, 21.504], [10.393, 10.002, 21.305], [8.578, 2.388, 15.78], [1.64, 9.957, 23.26], [5.081, 2.387, 17.984], [3.385, 4.751, 21.31], [3.325, 5.061, 19.204], [10.386, 2.225, 21.503], [6.897, 5.032, 19.225], [3.194, 6.43, 17.611], [3.386, 7.472, 21.506], [8.634, 4.71, 23.264], [10.258, 8.871, 17.73], [6.89, 7.47, 21.498], [1.771, 2.324, 17.822], [8.641, 7.561, 18.122], [-0.055, 3.33, 17.635], [1.64, 1.898, 23.312], [3.388, 0.752, 22.887], [2.713, 10.076, 16.102], [8.632, 7.154, 23.324], [7.102, 6.312, 17.534], [8.822, 0.814, 18.888], [8.612, 3.608, 19.561], [3.392, 9.996, 21.305], [6.886, 6.004, 22.893], [8.634, 3.34, 21.791], [5.149, 3.647, 19.648], [1.825, 8.284, 15.974], [5.145, 6.138, 19.198], [6.723, 1.147, 17.505], [6.885, 0.755, 22.892], [8.635, 8.59, 21.788], [5.176, 0.949, 19.453], [1.633, 4.706, 23.265], [8.64, 9.963, 23.257], [8.67, 6.144, 19.543], [8.458, 2.432, 17.722], [1.635, 8.588, 21.788], [4.01, 10.188, 14.613], [1.639, 8.81, 19.586], [5.12, 7.042, 15.769], [5.134, 1.903, 23.319], [5.135, 3.342, 21.791], [5.139, 8.588, 21.79], [1.63, 7.149, 23.318], [6.886, 10.0, 21.308], [10.381, 6.002, 22.894], [6.828, 10.226, 19.123], [1.613, 3.58, 19.631], [1.636, 3.34, 21.789], [3.383, 6.002, 22.896], [3.651, 9.041, 17.597], [8.634, 1.903, 23.318], [6.887, 4.748, 21.31], [10.412, 10.137, 19.261], [1.256, 0.994, 16.268], [2.437, 3.53, 14.922], [5.004, 2.857, 15.783], [6.612, 4.949, 15.593], [5.346, 8.134, 13.649], [1.484, 0.871, 19.13], [6.588, 1.192, 15.048], [3.544, 10.239, 19.264], [6.807, 3.702, 17.667], [4.652, 4.714, 14.048], [3.351, 3.649, 17.763], [3.55, 0.347, 12.807], [2.867, 6.076, 15.228], [1.538, 6.09, 19.447], [8.525, 4.473, 10.645], [3.513, 1.077, 17.482], [5.854, 4.154, 12.058], [0.206, 2.32, 14.604]]}, "run_times": ["melt and quench of 2 cells with the learned potential PET-MAD, 64 runs (161 atoms): 1,983 to 5,101 s each on 4 vCPUs (AMD EPYC, Intel Xeon).", "r²SCAN relaxation, 127 runs (161 atoms): 94 to 748 s each on 16 vCPUs (AMD EPYC, Intel Xeon).", "HSE06 single point, 4 runs (161 atoms): 388 to 964 s each on 16 vCPUs (AMD EPYC, Intel Xeon)."]}